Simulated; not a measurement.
{"material": "amorphous SiO₂/largely crystalline HfO₂ with an oxide layer of 50% P and 50% U", "family": "dipole layers between amorphous silica and largely crystalline hafnia", "design": {"dopant": "U", "codopant": "P", "share": 50}, "added_cations_1e14_per_cm2": {"P": 3.63, "U": 3.63}, "method": "Learned potentials made this structure. NEP89 quenched the two films, and PET-MAD relaxed them, and then, with every mass set to 25 u, melted the middle of the stack at 5000 K, held it at 3200 K for 4.5 ps, cooled it to 1400 K in 9 ps and then to 100 K, and relaxed it. r²SCAN at 500 eV (PAW, Γ point, dipole correction) then relaxed it for up to 12 steps, towards 0.12 eV/Å. Atoms tagged 0 stayed where the potentials put them, and those tagged 2 moved as one body. The undoped stacks' and crystalline oxides' values were calculated beforehand in the DFT code, with the same PAW files. A threshold shift is the vacuum step of a blank, which is the same stack with a layer of HfO₂, less this stack's. In trials with P alone, no chain of bonds joined the silica to the hafnia in 3 of 16 cells. The shift of such a cell is that of two separate faces with the oxide between them, and not of a bonded gate stack.", "check_against_measurements": "This method missed its check: for six elements, differences between mean shifts were 0.32 V off, where 0.25 was allowed and predicting no change gives 0.44. That supports a large change's direction, and not its size. The other quantities are unchecked. No measured shift was compared for P. No measured shift was compared for U.", "limits": "There is no silicon channel, gate metal or fixed charge, and the layer was put at the interface by hand. The potentials have no explicit long-range electrostatics. PET-MAD's energies favour large dipoles more than r²SCAN's do, so it probably exaggerates differences between layers. The slab's free faces can set its gap. The melt's height is fixed by an assumed volume for each oxide, which the added thickness mostly repeats.", "note": "This is one small glass. Its step scatters from glass to glass by 0.6 to 1.2 V, depending on the layer, so only the mean of many is a prediction. A state's shares are as the DFT code divides it among the atoms, and another division would give other shares.", "zero_of_the_shifts": "The blank only adds HfO₂ to HfO₂, which should shift nothing, yet its vacuum step lies 0.26 ± 0.05 V from that of the stack with no layer, for an unknown cause. So the zero of these shifts is unsure by about that much, and those from the blank were mostly more negative than the measured ones.", "threshold_shift_of_all_cells_V": {"mean": -0.467, "standard_error": 0.073, "cells": 119, "mean_from_the_stack_with_no_layer": -0.19}, "r2SCAN": {"vacuum_step_hafnia_less_silica_eV": 0.198, "slab_gap_eV": 0.321, "highest_filled_state_shares": {"Si": 0.0, "O": 0.96, "Hf": 0.04, "U": 0.0, "P": 0.0}, "lowest_empty_state_shares": {"Si": 0.0, "O": 0.11, "Hf": 0.0, "U": 0.89, "P": 0.0}, "threshold_shift_V": -1.814, "largest_force_left_eV_per_angstrom": 0.068, "dopants": {"P": {"effective_coordination_number": 3.96, "oxygen_bond_angstrom": 1.537, "share_of_its_oxygens_on_Si": 0.06, "share_of_its_oxygens_on_Hf": 0.62}, "U": {"effective_coordination_number": 4.39, "oxygen_bond_angstrom": 2.013, "share_of_its_oxygens_on_Si": 0.25, "share_of_its_oxygens_on_Hf": 0.35}}, "Si_O_Si_bridges": 45, "oxygens_on_one_Si": 6, "O_O_bonds": 0}, "structure_from_the_learned_potentials": {"cell_angstrom": [10.5, 10.5, 30.0], "elements": "Si O Si O O O O O O Si O O O O Si Si O Si O Si O O O O Si O Si Si O O Si O O Si Si Si O O O Si O Si O O O Si Si Si Si O O O O O O O O O O O Si Si O O Si O O Si O O O O Hf O O O O O O O O O O O Hf Hf Hf O Hf O O O O O Hf Hf O O Hf O Hf O O O Hf O O O O Hf Hf O O Hf O O O O Hf Hf O O Hf Hf O O Hf O O Hf O O O Hf Hf O O O Hf O Hf O Hf O O U O U O P U O P P O O O O O O O O O O O O O O P O U O O O", "tags": "111010101100101011100001100001100000100110101101111001101110001000011100111121222112111212221112212122221211222122212111211211122111122112212222111111111111111111111111111111", "positions_angstrom": [[6.366, 9.644, 10.578], [10.453, 5.73, 13.778], [2.276, 8.731, 11.436], [9.895, 1.526, 5.963], [6.05, 2.455, 12.276], [2.95, 8.216, 5.241], [8.562, 0.685, 14.702], [3.954, 6.67, 8.666], [10.435, 0.746, 9.96], [10.338, 0.073, 11.451], [7.539, 0.433, 5.195], [5.524, 9.154, 5.166], [3.238, 8.24, 12.602], [8.316, 4.594, 7.607], [8.276, 8.315, 12.417], [4.426, 3.384, 8.489], [0.804, 3.208, 12.7], [7.241, 4.156, 8.811], [1.786, 2.546, 10.318], [0.412, 2.685, 6.506], [1.203, 8.597, 7.152], [1.874, 0.763, 8.13], [1.94, 2.366, 6.09], [7.492, 5.24, 9.998], [8.568, 5.344, 11.193], [10.326, 4.081, 5.941], [7.068, 9.426, 5.636], [8.041, 10.284, 8.236], [0.317, 2.795, 8.135], [5.493, 8.558, 9.777], [2.18, 3.127, 11.798], [9.375, 7.399, 7.186], [2.1, 6.208, 6.735], [9.219, 7.242, 5.569], [4.06, 9.236, 5.896], [2.875, 1.327, 6.94], [9.669, 1.297, 12.306], [3.12, 4.274, 8.161], [8.546, 5.795, 5.244], [9.736, 2.854, 12.746], [6.866, 9.004, 11.978], [1.636, 7.568, 5.962], [8.25, 6.726, 11.993], [5.764, 4.244, 8.136], [7.147, 2.753, 9.735], [5.908, 2.196, 10.681], [8.265, 1.59, 6.072], [4.145, 8.264, 8.94], [0.52, 6.738, 10.211], [4.592, 2.929, 10.042], [7.723, 9.996, 9.756], [0.289, 7.352, 5.036], [3.415, 0.221, 5.897], [10.028, 5.572, 10.585], [2.926, 8.794, 9.921], [9.588, 9.929, 7.9], [8.779, 3.918, 11.964], [5.62, 0.577, 10.631], [9.432, 9.257, 11.76], [7.849, 1.303, 7.65], [10.303, 8.498, 7.95], [2.657, 5.803, 8.21], [1.512, 5.966, 9.263], [7.112, 9.356, 7.268], [8.732, 4.411, 6.063], [4.313, 8.902, 7.447], [8.168, 8.371, 5.035], [0.984, 1.705, 9.168], [1.374, 10.059, 11.714], [10.403, 8.027, 9.475], [4.19, 2.051, 7.586], [7.878, 3.098, 5.57], [2.378, 1.626, 20.87], [0.716, 7.748, 19.121], [0.676, 6.031, 21.286], [7.995, 5.895, 21.265], [0.714, 4.433, 24.964], [0.96, 4.667, 18.61], [4.216, 4.433, 24.964], [0.716, 9.682, 24.965], [9.468, 2.023, 22.955], [4.205, 0.988, 21.385], [4.529, 5.994, 13.574], [7.716, 9.681, 24.964], [9.642, 2.178, 20.828], [5.742, 5.632, 15.263], [5.963, 1.425, 20.504], [4.217, 9.681, 24.964], [2.023, 4.829, 20.339], [5.967, 9.999, 23.145], [5.964, 2.026, 22.955], [9.467, 9.998, 23.144], [7.867, 1.23, 21.156], [5.856, 10.096, 19.811], [4.239, 10.017, 18.714], [2.465, 8.531, 24.535], [4.213, 7.241, 24.902], [5.512, 10.266, 14.626], [9.467, 3.282, 24.537], [9.859, 4.757, 16.625], [4.216, 5.866, 23.434], [7.718, 4.432, 24.965], [7.718, 7.24, 24.905], [4.218, 1.992, 24.912], [9.626, 7.197, 20.776], [2.466, 4.75, 23.146], [6.159, 3.482, 19.791], [2.414, 10.357, 19.771], [9.467, 4.746, 23.142], [5.966, 3.281, 24.538], [9.467, 8.53, 24.536], [10.459, 1.466, 19.055], [0.716, 7.24, 24.909], [4.218, 0.619, 23.439], [2.46, 7.277, 22.951], [3.536, 5.522, 18.778], [0.717, 1.991, 24.91], [0.438, 9.634, 14.83], [4.58, 3.555, 18.35], [0.08, 6.365, 17.818], [2.468, 2.029, 22.957], [4.886, 1.555, 18.662], [0.431, 9.872, 19.382], [2.466, 3.283, 24.539], [0.565, 0.686, 21.327], [9.969, 9.784, 17.581], [10.225, 3.075, 17.739], [5.968, 4.749, 23.147], [5.967, 7.274, 22.953], [7.455, 5.037, 19.616], [9.537, 9.11, 20.536], [3.244, 3.229, 19.999], [8.935, 3.56, 19.41], [7.718, 0.616, 23.437], [0.716, 5.868, 23.435], [3.147, 2.929, 17.097], [0.926, 3.265, 21.039], [7.716, 1.99, 24.907], [0.718, 0.619, 23.438], [2.678, 0.423, 17.368], [7.718, 5.866, 23.435], [9.47, 7.274, 22.953], [5.966, 8.531, 24.535], [2.467, 10.002, 23.148], [8.947, 6.355, 18.932], [9.369, 9.403, 15.709], [3.287, 2.168, 12.512], [8.945, 5.865, 14.88], [5.835, 6.28, 19.465], [4.342, 6.539, 19.685], [2.622, 6.201, 13.352], [4.582, 3.722, 14.534], [5.803, 9.181, 15.698], [2.468, 1.662, 16.539], [8.535, 8.166, 14.006], [0.973, 2.046, 16.453], [1.26, 7.381, 11.5], [4.944, 9.42, 16.936], [6.764, 2.364, 15.064], [9.144, 3.028, 14.303], [5.573, 4.603, 16.979], [3.106, 1.429, 15.14], [7.304, 9.292, 16.206], [10.1, 7.324, 16.14], [7.218, 5.076, 14.073], [5.577, 7.742, 15.227], [8.664, 2.289, 16.654], [2.658, 4.705, 11.847], [8.243, 2.072, 15.205], [3.835, 5.993, 21.066], [4.833, 1.951, 13.967], [7.598, 6.275, 16.155], [2.315, 6.578, 15.109], [3.972, 7.966, 19.37]]}, "structure_after_r2SCAN": {"cell_angstrom": [10.5, 10.5, 30.0], "elements": "Si O Si O O O O O O Si O O O O Si Si O Si O Si O O O O Si O Si Si O O Si O O Si Si Si O O O Si O Si O O O Si Si Si Si O O O O O O O O O O O Si Si O O Si O O Si O O O O Hf O O O O O O O O O O O Hf Hf Hf O Hf O O O O O Hf Hf O O Hf O Hf O O O Hf O O O O Hf Hf O O Hf O O O O Hf Hf O O Hf Hf O O Hf O O Hf O O O Hf Hf O O O Hf O Hf O Hf O O U O U O P U O P P O O O O O O O O O O O O O O P O U O O O", "tags": "111010101100101011100001100001100000100110101101111001101110001000011100111121222112111212221112212122221211222122212111211211122111122112212222111111111111111111111111111111", "positions_angstrom": [[6.346, 9.683, 10.574], [10.566, 5.946, 13.724], [2.232, 8.786, 11.409], [9.895, 1.526, 5.963], [6.078, 2.519, 12.26], [2.95, 8.216, 5.241], [8.608, 0.959, 14.802], [3.954, 6.67, 8.666], [10.423, 0.817, 9.961], [10.333, 0.176, 11.461], [7.539, 0.433, 5.195], [5.524, 9.154, 5.166], [3.155, 8.304, 12.62], [8.316, 4.594, 7.607], [8.282, 8.41, 12.378], [4.426, 3.384, 8.489], [0.797, 3.311, 12.685], [7.24, 4.183, 8.811], [1.797, 2.606, 10.321], [0.412, 2.685, 6.506], [1.203, 8.597, 7.152], [1.874, 0.763, 8.13], [1.94, 2.366, 6.09], [7.463, 5.295, 9.98], [8.552, 5.416, 11.163], [10.326, 4.081, 5.941], [7.068, 9.426, 5.636], [8.041, 10.284, 8.236], [0.317, 2.795, 8.135], [5.464, 8.592, 9.792], [2.172, 3.259, 11.786], [9.375, 7.399, 7.186], [2.1, 6.208, 6.735], [9.219, 7.242, 5.569], [4.06, 9.236, 5.896], [2.875, 1.327, 6.94], [9.667, 1.404, 12.32], [3.12, 4.274, 8.161], [8.546, 5.795, 5.244], [9.729, 2.972, 12.743], [6.846, 9.064, 11.982], [1.636, 7.568, 5.962], [8.298, 6.84, 11.914], [5.764, 4.244, 8.136], [7.163, 2.784, 9.734], [5.92, 2.236, 10.672], [8.265, 1.59, 6.072], [4.134, 8.267, 8.939], [0.509, 6.75, 10.199], [4.596, 2.953, 10.042], [7.703, 10.006, 9.75], [0.289, 7.352, 5.036], [3.415, 0.221, 5.897], [10.015, 5.579, 10.538], [2.903, 8.805, 9.906], [9.588, 9.929, 7.9], [8.752, 4.0, 11.945], [5.617, 0.622, 10.631], [9.417, 9.37, 11.729], [7.849, 1.303, 7.65], [10.303, 8.498, 7.95], [2.657, 5.803, 8.21], [1.525, 5.989, 9.271], [7.112, 9.356, 7.268], [8.732, 4.411, 6.063], [4.313, 8.902, 7.447], [8.168, 8.371, 5.035], [1.005, 1.739, 9.175], [1.368, 10.133, 11.691], [10.39, 8.04, 9.473], [4.19, 2.051, 7.586], [7.878, 3.098, 5.57], [2.464, 2.024, 20.844], [0.832, 8.142, 19.017], [0.74, 6.444, 21.206], [8.049, 6.31, 21.201], [0.796, 4.861, 24.911], [1.019, 5.025, 18.553], [4.298, 4.862, 24.911], [0.797, 10.111, 24.912], [9.549, 2.452, 22.902], [4.294, 1.396, 21.321], [4.355, 6.146, 13.68], [7.798, 10.11, 24.911], [9.714, 2.561, 20.804], [5.772, 5.921, 15.224], [6.057, 1.809, 20.461], [4.299, 10.11, 24.912], [2.089, 5.227, 20.311], [6.048, 10.427, 23.092], [6.046, 2.454, 22.902], [9.549, 10.427, 23.091], [7.95, 1.618, 21.112], [5.95, 10.483, 19.746], [4.299, 10.391, 18.716], [2.547, 8.96, 24.482], [4.294, 7.67, 24.849], [5.524, 10.514, 14.591], [9.549, 3.71, 24.484], [9.892, 5.103, 16.564], [4.298, 6.295, 23.381], [7.8, 4.861, 24.912], [7.8, 7.668, 24.852], [4.299, 2.42, 24.859], [9.68, 7.599, 20.747], [2.548, 5.179, 23.093], [6.255, 3.855, 19.711], [2.495, 10.741, 19.751], [9.549, 5.174, 23.089], [6.048, 3.71, 24.485], [9.549, 8.959, 24.483], [10.482, 1.819, 18.979], [0.798, 7.668, 24.856], [4.299, 1.048, 23.386], [2.542, 7.706, 22.898], [3.561, 5.93, 18.704], [0.799, 2.42, 24.858], [0.366, 9.894, 14.656], [4.641, 3.91, 18.342], [0.202, 6.738, 17.789], [2.55, 2.458, 22.904], [4.93, 1.928, 18.618], [0.523, 10.264, 19.305], [2.548, 3.712, 24.486], [0.64, 1.091, 21.255], [10.054, 10.102, 17.468], [10.264, 3.447, 17.747], [6.049, 5.178, 23.094], [6.049, 7.703, 22.9], [7.538, 5.445, 19.563], [9.634, 9.503, 20.441], [3.318, 3.629, 19.952], [9.01, 3.947, 19.385], [7.799, 1.045, 23.384], [0.798, 6.297, 23.382], [3.23, 3.285, 17.032], [1.0, 3.656, 20.97], [7.798, 2.418, 24.854], [0.8, 1.047, 23.385], [2.662, 0.795, 17.352], [7.8, 6.294, 23.382], [9.551, 7.703, 22.9], [6.048, 8.96, 24.482], [2.549, 10.431, 23.095], [9.047, 6.729, 18.871], [9.38, 9.628, 15.658], [3.319, 2.351, 12.5], [9.006, 6.087, 14.856], [5.883, 6.626, 19.363], [4.397, 6.913, 19.614], [2.46, 6.337, 13.418], [4.664, 3.871, 14.504], [5.797, 9.438, 15.7], [2.495, 2.038, 16.524], [8.546, 8.294, 13.969], [1.023, 2.471, 16.397], [1.218, 7.436, 11.485], [4.921, 9.759, 16.895], [6.783, 2.615, 15.047], [9.165, 3.261, 14.293], [5.595, 4.942, 16.907], [3.142, 1.73, 15.125], [7.285, 9.532, 16.173], [10.157, 7.613, 16.061], [7.25, 5.357, 14.02], [5.523, 8.011, 15.224], [8.663, 2.672, 16.674], [2.609, 4.846, 11.872], [8.259, 2.358, 15.249], [3.913, 6.376, 20.998], [4.864, 2.106, 13.956], [7.648, 6.547, 16.101], [2.261, 6.673, 15.196], [4.058, 8.351, 19.322]]}, "run_times": ["melt and quench of 2 cells with the learned potential PET-MAD, 64 runs (174 atoms): 2,369 to 5,615 s each on 4 vCPUs (AMD EPYC, Intel Xeon).", "r²SCAN relaxation, 128 runs (174 atoms): 483 to 8,116 s each on 16 vCPUs (AMD EPYC, Intel Xeon).", "HSE06 single point, 4 runs (174 atoms): 619 to 844 s each on 16 vCPUs (AMD EPYC)."]}